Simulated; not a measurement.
{"step": "Si–H + HF → Si–F + H₂", "site": "a dangling bond on Si, backed by two Si and one Ge (a model of the Pb1 centre)", "place": "1.0 Å into the Si₀.₇₅Ge₀.₂₅ from interface 1, strained Si₀.₇₅Ge₀.₂₅(001) under SiO₂", "stack": "SiO₂ on strained Si₀.₇₅Ge₀.₂₅(001)", "series": ["a molecule that takes the H off one passivated site (at H109, a dangling bond on Si, backed by two Si and one Ge (a model of the Pb1 centre)) in a stack of SiO₂ on strained Si₀.₇₅Ge₀.₂₅(001), by the molecule", "the step X–H + HF → X–F + H₂ (X is the site's own atom), at the dangling bonds in a stack of SiO₂ on strained Si₀.₇₅Ge₀.₂₅(001)"], "model": "The clean cell has 208 atoms and is 10.9 × 10.9 Å in the plane. It repeats 18 Å of Si₀.₇₅Ge₀.₂₅ and 12 Å of amorphous SiO₂, with no vacuum. In the plane the Si₀.₇₅Ge₀.₂₅ has r²SCAN's lattice constant of Si (a = 5.444 Å). The alloy is ordered, but its atoms that bond to the film's anions are all Si, and so are those that bear H. Its band edges are those of a 16-atom cell of another order, which in r²SCAN lay within 0.06 eV (about 10% of the gap) of the mean of six random 64-atom ones. The film is one small, fully bonded network of about 2.2 g/cm³, which stands in for the glass. The channel's atoms with one, two and three bonds to O number 2, 5 and 2 at interface 1, and 2, 5 and 0 at interface 2. The cell has the bonds of a model of SiO₂ on Si(001). That is one of 48 networks that were annealed by switching bonds under a model of springs, with six H atoms on chosen sorts of site. The learned potential PET-MAD relaxed the lowest, and r²SCAN chose among eight for a low energy, a clean gap, a small field in the channel and a usual density. The cell was aged until 47 anneals and pushes with PET-MAD proposed nothing that r²SCAN put 0.01 eV lower. r²SCAN then relaxed its atoms and its period. A real interface has many local structures, and this is only one. The disorder of so small a cell leaves a built-in field of about 0.5 V/nm in the film, in HSE06, which shifts its levels with depth. The alloy's order has two planes of pure Si and two of half Ge in turn, which a trend with depth will follow. The three planes beside interface 2 have no Ge.", "method": "Plane-wave PAW DFT in our DFT code, with waves that fade out about a cutoff of 510 eV and end at 561, the one k-point (¼, ¼, ¼) and 0.01 eV of Gaussian smearing. A model of springs sketched routes for this step, with its possible partners and the sides from which they meet. A learned potential followed those, and proposed 2 routes. The meta-GGA r²SCAN took a single point at each one's top, and relaxed the ends of each, with all atoms free in a fixed lattice. It ran a climbing-image nudged elastic band of five inner images on 2 of them, and the one with about the lowest top is given, with a preference for the named bonds and for low ends. The screened hybrid HSE06 then relaxed that route's ends and band again. The values in the double range-separated hybrid HISS are single points on HSE06's structures. The values in r²SCAN+rVV10 and the GGA RPBE are single points on r²SCAN's structures. The periodic images of each stage's fitted dipole are removed by this study's own model of layered dielectrics. Every functional's start, top and end were solved with a search for lower electronic states. This is one step at one site of one model, and another mechanism can be lower. The energies have no vibrations, tunnelling or temperature.", "known_errors": "Against 10 measured activation energies of H₂'s reaction with dangling bonds and of the H's loss, with zero-point terms, HSE06 was 0.35 eV off on average (16% of their size). That missed our marks, but beat predicting no change between like cases. The others' mean misses were: HISS 0.36 eV (17%), r²SCAN 0.39 eV (18%). At the Si and Ge of a channel, its barriers counted from H₂ in the gas were on average 0.33 eV too low (21%), and its energies to free an H atom 0.48 eV too high (18%). Some of the measured barriers count from H₂ dissolved in the oxide, which could move that first error by 0.1 eV (6%) either way. Those are all in Si, SiGe, SiC or SiO₂, and no other material's, passivant's or step's energy was checked. In 162 cases drawn at random, a wider search from another seed found a top over 0.1 eV lower in r²SCAN for 11, by up to 1.05 eV (65% of its barrier). In 124 cases, VASP's r²SCAN barrier on the same structures differed by 0.01 eV on average (0.9%). A site alone was relaxed once from the clean stack's structure, with no search for lower forms. ", "notes": ["In r²SCAN another route's start, with the reactants placed otherwise, lies 0.15 eV under this one's, so the barrier from there is that much higher.", "In r²SCAN another route's end, with the products placed otherwise, lies 0.62 eV under this one's, so the barrier from there is that much higher."], "conventions": "The reaction energy is the end's less the start's. Each is this route's own local minimum, with the reactants or the products side by side, and their lowest form can lie well under it. Atoms keep their numbers in the clean stack, but for added ones and the site's own H, which follow those, and z runs across the layers. Each near atom is given in one periodic image, so a bond may cross the cell's edge. An IAO charge is an atom's charge in our DFT code's intrinsic atomic orbitals.", "bonds_in_HSE06": {"broken": ["Si102–H209", "F210–H211"], "formed": ["Si102–F210", "H209–H211"]}, "barrier_eV": {"HSE06": 1.63, "HISS": 1.76, "r²SCAN": 1.51, "r²SCAN+rVV10": 1.51, "RPBE": 1.4}, "reverse_barrier_eV": {"HSE06": 1.51, "HISS": 1.7, "r²SCAN": 1.5, "r²SCAN+rVV10": 1.49, "RPBE": 1.22}, "reaction_energy_eV": {"HSE06": 0.11, "HISS": 0.06, "r²SCAN": 0.02, "r²SCAN+rVV10": 0.02, "RPBE": 0.18}, "eV over the neutral passivated site alone and HF in the gas": {"start": {"HSE06": 0.08, "HISS": 0.03, "r²SCAN": -0.11, "r²SCAN+rVV10": -0.26, "RPBE": 0.42}, "top": {"HSE06": 1.71, "HISS": 1.78, "r²SCAN": 1.4, "r²SCAN+rVV10": 1.25, "RPBE": 1.82}, "end": {"HSE06": 0.19, "HISS": 0.09, "r²SCAN": -0.1, "r²SCAN+rVV10": -0.24, "RPBE": 0.6}}, "eV over the neutral passivated site alone and H₂ in the gas": {"start": {"HSE06": 0.7, "HISS": 0.67, "r²SCAN": 0.73, "r²SCAN+rVV10": 0.64, "RPBE": 1.0}, "top": {"HSE06": 2.32, "HISS": 2.43, "r²SCAN": 2.25, "r²SCAN+rVV10": 2.15, "RPBE": 2.4}, "end": {"HSE06": 0.81, "HISS": 0.73, "r²SCAN": 0.75, "r²SCAN+rVV10": 0.65, "RPBE": 1.18}}, "reaction_energy_between_the_separated_parts_eV": {"HSE06": -0.62, "HISS": -0.65, "r²SCAN": -0.85, "r²SCAN+rVV10": -0.9, "RPBE": -0.58}, "agreement_of_the_functionals": {"spread_of_the_barrier": "0.36 eV, or 22% of HSE06's barrier", "all_give_the_reaction_energy_one_sign": true}, "paths": {"HSE06": {"distance_along_it_angstrom": [0.0, 1.03, 2.06, 3.3, 4.98, 6.02, 7.03], "uncorrected_energy_eV": [0.0, 0.24, 1.63, 0.76, 0.13, 0.14, 0.11], "lengths_angstrom": {"Si102–H209": [1.47, 1.49, 1.69, 2.23, 2.84, 2.79, 2.77], "Si102–F210": [2.94, 2.8, 2.04, 1.65, 1.61, 1.61, 1.61], "H209–H211": [2.17, 1.54, 0.88, 0.75, 0.74, 0.73, 0.74], "F210–H211": [0.93, 0.94, 1.37, 1.94, 1.98, 2.42, 2.04]}}, "r²SCAN": {"distance_along_it_angstrom": [0.0, 1.01, 2.04, 2.95, 3.83, 4.54, 5.43], "uncorrected_energy_eV": [0.0, 0.23, 1.51, 0.84, 0.35, 0.11, 0.02], "lengths_angstrom": {"Si102–H209": [1.47, 1.49, 1.69, 2.12, 2.52, 2.74, 2.8], "Si102–F210": [2.94, 2.8, 2.06, 1.68, 1.64, 1.62, 1.62], "H209–H211": [2.17, 1.55, 0.88, 0.75, 0.74, 0.73, 0.73], "F210–H211": [0.94, 0.94, 1.37, 1.88, 1.97, 1.97, 2.04]}}}, "hydrogen's_vibrations_in_r²SCAN": {"moving_atoms_with_all_others_held": ["H209", "H211"], "harmonic_modes_per_cm": {"start": [436, 577, 619, 736, 2286, 3676], "top": ["567i", 406, 1010, 1053, 1633, 2573], "end": [291, 387, 538, 662, 718, 4522]}, "zero_point_energy_to_add_eV": {"barrier": {"H": -0.103, "D": -0.073}, "reverse_barrier": {"H": -0.027, "D": -0.019}, "reaction_energy": {"H": -0.075, "D": -0.053}}}, "rates": {"about": "Estimates as (kT/h) exp(−barrier/kT), with any zero-point term above, and with no entropy or tunnelling. They are for atoms that already lie as at that end, so the supply of a reactant isn't in them. A barrier under 0.15 eV has none, nor has a path with no top between its ends, or an end that is held or that lies over a dip. The isotope ratio is from the harmonic partition functions of the modes above. An error of 0.1 eV is a factor of 18 at 125 °C, and of 6 at 400 °C.", "forward at 125 °C": {"log10_per_second": {"HSE06": -6.4, "HISS": -8.1, "r²SCAN": -4.9, "r²SCAN+rVV10": -4.9, "RPBE": -3.5}, "spread_in_decades": 4.6, "rate_over_that_with_D_for_every_moving_H": 3.0}, "forward at 400 °C": {"log10_per_second": {"HSE06": 1.7, "HISS": 0.7, "r²SCAN": 2.6, "r²SCAN+rVV10": 2.6, "RPBE": 3.4}, "spread_in_decades": 2.7, "rate_over_that_with_D_for_every_moving_H": 2.2}, "reverse at 125 °C": {"log10_per_second": {"HSE06": -5.9, "HISS": -8.3, "r²SCAN": -5.7, "r²SCAN+rVV10": -5.6, "RPBE": -2.2}, "spread_in_decades": 6.1, "rate_over_that_with_D_for_every_moving_H": 2.0}, "reverse at 400 °C": {"log10_per_second": {"HSE06": 2.0, "HISS": 0.6, "r²SCAN": 2.1, "r²SCAN+rVV10": 2.2, "RPBE": 4.2}, "spread_in_decades": 3.6, "rate_over_that_with_D_for_every_moving_H": 1.9}}, "electrons_in_HSE06": {"gap of Si₀.₇₅Ge₀.₂₅, eV": 0.91, "start": {"iao_charges": {"H209": -0.08, "F210": -0.48, "H211": 0.47, "Si102": 0.04}}, "top": {"iao_charges": {"H209": -0.03, "F210": -0.6, "H211": 0.25, "Si102": 0.33}}, "end": {"iao_charges": {"H209": -0.01, "F210": -0.54, "H211": 0.02, "Si102": 0.54}}}, "ends_in_HSE06": {"start": [{"atom": "H209", "bonds_angstrom": {"Si102": 1.467}}, {"atom": "F210", "bonds_angstrom": {"H211": 0.933}}, {"atom": "H211", "bonds_angstrom": {"F210": 0.933}}, {"atom": "Si102", "bonds_angstrom": {"H209": 1.467, "Si94": 2.319, "Si97": 2.335, "Ge91": 2.366}, "bond_angles_degrees": [103.9, 106.9, 108.3, 111.5, 112.6, 113.4]}], "end": [{"atom": "H209", "bonds_angstrom": {"H211": 0.736}}, {"atom": "F210", "bonds_angstrom": {"Si102": 1.614}}, {"atom": "H211", "bonds_angstrom": {"H209": 0.736}}, {"atom": "Si102", "bonds_angstrom": {"F210": 1.614, "Si97": 2.355, "Si94": 2.358, "Ge91": 2.358}, "bond_angles_degrees": [96.6, 102.6, 109.4, 111.1, 113.8, 123.0]}]}, "near_atoms_in_HSE06_angstrom": {"start": {"H211": [0.91, 1.09, 0.68], "H209": [-0.6, 0.06, -0.48], "F210": [1.68, 0.61, 0.47], "Si102": [0.01, -0.31, -1.77], "O191": [-0.38, 2.44, 0.54], "O152": [-2.5, 0.57, 0.53], "Si97": [1.65, -1.87, -1.18], "O197": [1.19, -2.56, 0.2], "Si125": [-2.0, 2.11, 0.74], "O177": [1.49, -1.38, 2.49], "Si138": [0.88, -2.67, 1.77], "Ge91": [1.06, 1.5, -2.87], "O173": [-0.72, -2.77, 2.09], "Si94": [-1.66, -1.29, -3.04], "O171": [-3.21, -1.86, -0.26], "O108": [3.16, -1.27, -1.25], "Si123": [-3.72, -0.5, 0.44], "Si131": [0.6, 3.77, 0.48], "O190": [1.95, 3.37, -0.29], "O166": [2.43, 1.0, 3.17], "Si99": [2.68, 2.67, -1.57], "Si101": [-2.73, -2.74, -1.55], "Si124": [2.66, -0.62, 3.27], "O144": [-1.67, -3.89, -1.04], "O107": [1.9, -3.06, -2.25], "O208": [3.91, 1.73, -1.05], "O188": [-4.21, -0.82, 1.93], "O204": [1.01, 4.21, 1.97], "Si81": [2.42, 0.15, -4.27], "Si104": [-0.65, -5.06, -1.59]}, "top, those over 0.1 Å from the start": {"H211": [0.0, 0.0, 0.0], "H209": [-0.75, -0.29, -0.35], "F210": [1.32, 0.33, -0.1], "Si102": [0.24, -0.32, -1.71], "O191": [-0.47, 2.5, 0.5], "Si97": [1.76, -1.98, -1.18], "O197": [1.22, -2.65, 0.17], "O177": [1.52, -1.36, 2.39], "Si94": [-1.61, -1.22, -2.93], "O108": [3.27, -1.39, -1.24], "O166": [2.45, 1.03, 3.07], "O107": [1.98, -3.17, -2.26]}, "end, those over 0.1 Å from the start": {"H211": [-1.11, -1.29, 0.28], "H209": [-1.04, -2.0, 0.09], "F210": [0.03, 0.32, -0.24], "Si102": [0.17, -0.29, -1.73], "O191": [-0.52, 2.65, 0.54], "O152": [-2.52, 0.56, 0.41], "Si97": [1.74, -1.96, -1.19], "O197": [1.28, -2.69, 0.18], "O177": [1.58, -1.32, 2.32], "Si138": [0.98, -2.69, 1.76], "O173": [-0.59, -2.79, 2.16], "Si94": [-1.66, -1.2, -2.92], "O171": [-3.47, -1.87, -0.33], "O166": [2.5, 1.04, 3.03], "O107": [1.97, -3.11, -2.3]}}, "other_routes_in_r²SCAN": ["Its top lies 0.17 eV over the given one's."], "run_times": ["r²SCAN relaxation in our DFT code (208 atoms): 37 s on 16 vCPUs (AMD EPYC).", "r²SCAN single point with a search for lower states in our DFT code, 5 runs (208 to 210 atoms): 97 to 219 s each on 16 vCPUs (AMD EPYC, AMD EPYC 9755, Intel Xeon).", "sketches of the reaction's routes from a model of springs: 4 s on 2 vCPUs (AMD EPYC).", "searches for saddles and their ends with a learned potential, and not DFT (210 atoms): 69 s on one shared H100.", "r²SCAN single point in our DFT code, 2 runs (210 atoms): 58 to 102 s each on 16 vCPUs (Intel Xeon).", "r²SCAN relaxation of a reaction's end in our DFT code, 5 runs (208 to 210 atoms): 70 to 200 s each on 16 vCPUs (AMD EPYC, AMD EPYC 9755, Intel Xeon).", "r²SCAN elastic band in our DFT code, 2 runs (210 atoms): 1,269 to 1,445 s each on 16 vCPUs (AMD EPYC 9755, Intel Xeon).", "HSE06 relaxation in our DFT code (208 atoms): 221 s on 16 vCPUs (AMD EPYC).", "HSE06 single point with a search for lower states in our DFT code (208 atoms): 34 s on one H100.", "HSE06 relaxation of a reaction's end in our DFT code, 3 runs (208 to 210 atoms): 228 to 428 s each on 16 vCPUs (AMD EPYC, Intel Xeon).", "HSE06 elastic band in our DFT code (210 atoms): 2,293 s on 32 vCPUs (Intel Xeon).", "HSE06 single point with a search for lower states in our DFT code, 4 runs (208 to 210 atoms): 455 to 1,596 s each on 32 vCPUs (AMD EPYC, Intel Xeon).", "HISS single point with a search for lower states in our DFT code, 4 runs (208 to 210 atoms): 576 to 1,206 s each on 32 vCPUs (AMD EPYC, Intel Xeon).", "HISS single point with a search for lower states in our DFT code (208 atoms): 58 s on one H200.", "RPBE single point with a search for lower states in our DFT code, 5 runs (208 to 210 atoms): 51 to 138 s each on 16 vCPUs (AMD EPYC, AMD EPYC 9755, Intel Xeon).", "r²SCAN+rVV10 single point with a search for lower states in our DFT code, 5 runs (208 to 210 atoms): 75 to 183 s each on 16 vCPUs (AMD EPYC, Intel Xeon, Intel Xeon 6975P-C).", "r²SCAN displacements of hydrogen in our DFT code, 3 runs (210 atoms): 379 to 544 s each on 16 vCPUs (Intel Xeon)."]}